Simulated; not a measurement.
{"material": "amorphous Ge₂₄Ga₁₂Te₆₄", "family": "selector and phase-change alloys", "design": {"base": "Te", "second": "Ga", "second_percent": 12, "third": "Ge", "third_percent": 24, "fourth": null, "fourth_percent": 0}, "nominal_atomic_percent": {"Ga": 12.0, "Ge": 24.0, "Te": 64.0}, "method": "One cell of this glass, which learned potentials quenched from the melt and DFT then relaxed. One cell's values scatter about the glass's. The melts were cooled under a load, which was chosen to bring six trial glasses near their measured densities. So fast a quench leaves more disorder than a real glass has, and the composition may really crystallise or unmix. VASP then calculated the cells in r²SCAN+rVV10 at one k-point, without spin. A cell counts as relaxed if no force is over 0.15 eV/Å. A learned potential proposes how the ions follow a strain or a field, and directions in which it slides are pinned. That can leave one cell's modulus a fifth too high. The moduli are Voigt's averages, an upper bound. Neighbours are counted within 0.4 Å of the sum of their covalent radii but not across four-membered rings, and their means are over the atoms. The mean bond length averages each kind of bond's median. The formation energy is from the elements' crystals and molecules, whose runs had their own cutoff and k-meshes, with no correction. The electrons' responses are plain r²SCAN's. The spectrum is of independent electrons on a finer mesh, with the empty bands raised by HSE06's shift. Tauc's line is fitted where α is 100,000 to 400,000 per cm. The index is at 1550 nm, from that spectrum alone. The index leaves out the defects' absorption, below the Tauc gap or under 0.25 eV in r²SCAN. A nearly gapless cell's index can be a fifth from the others'.", "check_against_measurements": {"summary": "Against measurements on chalcogenide films and glasses, this method's mean error, and its root-mean-square error in a change, were: density 3% low and 4% (32 cases, and 1 with no value); Young's modulus 14% low and 20% (32 cases); index 7% high and 11% (18 cases); dielectric constant κ 4% high and 24% (8 cases, and 2 with no value); Tauc gap 22% low and 29% (27 cases). Over amorphous materials of all sorts, they were 1% high and 2% for 50 bond lengths, and 1% high and 13% for 53 coordination numbers. Between like materials the Tauc gap did no better than predicting no change. There were too few cases to judge dielectric constant κ. No formation energy or thermal conductivity was compared.", "properties": {"density": {"bar": "met", "least_change_taken_as_resolved": "10%"}, "Young's modulus": {"bar": "missed, with an error in a change of 20%, against a bar of 13% and 44% for predicting no change", "least_change_taken_as_resolved": "22%"}, "refractive index": {"bar": "missed, with an error in a change of 11%, against a bar of 3.5% and 22% for predicting no change", "least_change_taken_as_resolved": "13%"}, "mean bond length": {"bar": "missed, with an error in a change of 2.7% among films, against a bar of 2% and 22% for predicting no change", "least_change_taken_as_resolved": "4%"}, "mean coordination number": {"bar": "missed, with an error in a change of 13% (15% among films), against a bar of 10% and 69% for predicting no change", "least_change_taken_as_resolved": "17%"}}, "failed": {"Tauc gap, between like materials": "an error in a change of 29%, against a bar of 9% and 24% for predicting no change"}}, "atoms_in_the_cell": {"Ga": 12, "Ge": 24, "Te": 64}, "density_g_per_cm3": 5.34, "youngs_modulus_gpa": 19.731, "mean_coordination": 2.86, "mean_bond_length_angstrom": 2.682, "formation_energy_ev_per_atom": -0.047, "static_dielectric_constant": 20.626, "refractive_index": 4.023, "tauc_gap_ev": 0.6, "bulk_modulus_gpa": 16.08, "shear_modulus_gpa": 7.615, "electronic_dielectric_constant": 12.77, "hse06_gap_between_levels_at_gamma_ev": 0.971, "failures": [], "structure_from_the_learned_potential": {"cubic_cell_side_angstrom": 14.867, "positions_angstrom": {"Ga": [[7.693, 3.953, 2.388], [2.34, 11.826, 11.439], [4.957, 8.629, 6.763], [11.003, 13.048, 12.137], [7.706, 10.276, 12.754], [13.994, 13.476, 9.775], [2.391, 5.404, 4.347], [12.399, 11.38, 7.413], [8.923, 6.934, 11.254], [14.198, 10.98, 13.92], [2.768, 12.828, 0.166], [7.819, 1.884, 6.041]], "Ge": [[5.284, 14.66, 7.355], [3.807, 10.381, 3.498], [11.494, 6.297, 14.036], [6.859, 12.447, 4.044], [11.026, 4.156, 10.848], [8.925, 10.183, 6.084], [2.852, 3.226, 10.722], [14.478, 4.938, 8.677], [10.687, 7.501, 8.055], [11.561, 2.441, 1.571], [5.985, 7.12, 3.325], [1.105, 3.302, 4.194], [3.667, 4.499, 13.542], [2.295, 14.256, 3.369], [8.833, 0.151, 2.562], [12.858, 5.776, 4.95], [8.978, 12.156, 0.275], [0.236, 10.684, 2.994], [4.106, 5.678, 2.606], [14.13, 5.277, 1.66], [7.924, 1.122, 9.362], [8.538, 13.278, 7.077], [6.926, 3.994, 11.661], [14.203, 4.669, 12.338]], "Te": [[9.559, 7.765, 5.541], [3.467, 11.688, 9.084], [3.601, 0.129, 1.298], [0.477, 2.969, 1.639], [12.006, 3.666, 13.536], [0.227, 13.515, 14.488], [8.414, 12.934, 12.655], [4.417, 12.6, 12.971], [6.462, 10.784, 6.787], [6.251, 6.441, 5.905], [9.093, 3.783, 4.713], [0.434, 6.672, 10.604], [11.576, 6.93, 11.246], [1.702, 3.206, 8.376], [7.899, 5.531, 9.17], [0.1, 14.362, 7.55], [8.067, 5.719, 13.366], [11.595, 5.07, 2.248], [3.702, 12.608, 4.844], [3.484, 6.552, 0.218], [4.114, 8.637, 9.288], [3.743, 5.108, 6.636], [5.187, 10.007, 13.49], [12.127, 10.66, 12.094], [13.375, 7.386, 7.225], [11.64, 14.479, 10.126], [6.876, 13.611, 9.403], [4.433, 1.17, 11.291], [2.383, 1.241, 5.169], [6.054, 2.432, 7.977], [6.639, 0.437, 4.247], [13.181, 9.718, 5.634], [10.761, 1.62, 4.144], [7.797, 9.118, 10.479], [13.85, 3.406, 5.734], [8.885, 2.006, 11.555], [13.199, 10.026, 1.237], [8.111, 6.493, 2.041], [13.335, 2.962, 10.031], [11.694, 14.817, 13.901], [6.204, 9.663, 2.756], [9.607, 11.979, 4.284], [1.437, 8.276, 8.484], [0.168, 6.84, 3.607], [9.407, 9.641, 14.69], [4.115, 5.482, 11.155], [11.125, 13.349, 1.288], [8.892, 2.281, 0.755], [9.795, 0.863, 7.504], [12.743, 13.582, 6.078], [0.89, 14.046, 11.629], [3.121, 14.64, 8.95], [2.814, 8.728, 5.221], [14.305, 6.688, 14.358], [1.312, 9.795, 12.707], [13.802, 10.809, 9.714], [10.324, 4.782, 8.098], [5.488, 2.645, 13.77], [1.446, 3.022, 13.015], [14.74, 13.418, 2.688], [2.452, 10.376, 1.26], [9.948, 11.23, 8.318], [6.803, 13.115, 1.288], [5.188, 3.341, 2.732]]}}, "structure_relaxed_by_dft": {"cubic_cell_side_angstrom": 14.951, "positions_angstrom": {"Ga": [[7.694, 3.993, 2.391], [2.393, 11.716, 11.504], [5.004, 8.729, 6.743], [11.118, 13.035, 12.241], [7.841, 10.313, 12.837], [14.118, 13.483, 9.849], [2.415, 5.626, 4.374], [12.347, 11.718, 7.449], [9.057, 6.884, 11.262], [14.285, 10.883, 13.945], [2.737, 12.836, 0.149], [7.85, 1.898, 6.144]], "Ge": [[5.38, 14.643, 7.443], [3.946, 10.564, 3.484], [11.531, 6.226, 14.041], [6.871, 12.692, 4.112], [11.122, 4.096, 10.796], [8.864, 10.402, 6.126], [2.886, 3.044, 10.972], [14.934, 4.287, 8.631], [10.629, 7.701, 8.054], [11.613, 2.546, 1.577], [5.965, 7.19, 3.327], [1.127, 3.483, 4.367], [3.656, 4.42, 13.72], [2.201, 14.342, 3.4], [8.85, 0.209, 2.597], [12.853, 6.156, 5.012], [9.116, 12.292, 0.286], [0.302, 10.718, 3.034], [4.085, 5.735, 2.583], [14.144, 5.414, 1.673], [7.896, 1.125, 9.522], [8.446, 13.43, 7.2], [7.062, 4.024, 11.793], [14.351, 4.71, 12.357]], "Te": [[9.436, 7.965, 5.569], [3.547, 11.596, 9.161], [3.569, 0.042, 1.325], [0.249, 3.006, 1.935], [12.169, 3.627, 13.489], [0.19, 13.458, 14.443], [8.503, 12.981, 12.733], [4.441, 12.554, 13.07], [6.391, 10.933, 6.873], [6.315, 6.533, 5.933], [9.064, 3.814, 4.741], [0.256, 6.611, 9.947], [11.718, 6.817, 11.226], [2.016, 2.608, 8.579], [8.147, 5.431, 9.153], [0.24, 14.108, 7.556], [8.328, 5.713, 13.465], [11.585, 5.214, 2.157], [3.546, 12.705, 4.956], [3.492, 6.571, 0.179], [4.066, 8.508, 9.21], [3.85, 5.188, 6.556], [5.338, 10.028, 13.68], [12.112, 10.584, 12.183], [13.311, 7.956, 7.084], [11.738, 14.485, 10.223], [6.88, 13.656, 9.59], [4.59, 1.098, 11.499], [2.397, 1.34, 5.141], [6.027, 2.378, 8.062], [6.591, 0.513, 4.337], [12.898, 10.149, 5.44], [10.932, 1.827, 4.191], [7.902, 9.085, 10.587], [13.934, 3.798, 6.125], [8.783, 1.899, 11.799], [13.344, 10.029, 1.263], [8.123, 6.547, 2.093], [13.387, 2.737, 10.001], [11.797, 14.873, 13.934], [6.335, 9.731, 2.825], [9.59, 12.272, 4.386], [1.466, 8.321, 8.184], [0.133, 7.018, 3.587], [9.637, 9.775, 14.74], [3.862, 5.434, 11.325], [11.207, 13.584, 1.354], [8.964, 2.378, 0.759], [9.806, 0.862, 7.656], [12.666, 14.045, 6.36], [1.011, 14.014, 11.7], [3.185, 14.499, 9.052], [2.934, 8.808, 5.112], [14.428, 6.681, 14.351], [1.271, 9.664, 12.657], [13.736, 10.857, 9.708], [10.631, 4.998, 7.97], [5.609, 2.621, 13.82], [1.425, 2.928, 13.23], [14.795, 13.436, 2.719], [2.522, 10.424, 1.291], [9.916, 11.416, 8.381], [6.93, 13.255, 1.367], [5.153, 3.395, 2.609]]}}, "run_times": ["melt and quench on a learned NEP in LAMMPS, and an anneal on PET-MAD-S 1.6, 6 runs (100 atoms): 1,118 to 1,281 s each on 4 vCPUs (AMD EPYC).", "r²SCAN+rVV10 relaxation in VASP, 6 runs (100 atoms): 511 to 1,181 s each on 16 vCPUs (AMD EPYC, Intel Xeon).", "r²SCAN response to a field in VASP, 3 runs (100 atoms): 2,483 to 3,277 s each on 16 vCPUs (AMD EPYC, Intel Xeon).", "r²SCAN+rVV10 force constants in VASP, 3 runs (100 atoms): 496 to 831 s each on 16 vCPUs (AMD EPYC, Intel Xeon).", "r²SCAN+rVV10 elastic constants in VASP, 6 runs (100 atoms): 1,024 to 1,673 s each on 16 vCPUs (AMD EPYC, Intel Xeon).", "HSE06 levels in VASP, 4 runs (100 atoms): 226 to 297 s each on 16 vCPUs (AMD EPYC, Intel Xeon).", "r²SCAN optical spectrum in VASP, 4 runs (100 atoms): 511 to 814 s each on 16 vCPUs (AMD EPYC, Intel Xeon).", "r²SCAN response to a field in VASP, with no result: 88 s on 16 vCPUs (AMD EPYC)."]}